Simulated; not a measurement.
{"material": "amorphous Hf₀.₈Al₀.₂O₁.₉ on monolayer MoSe₂", "family": "amorphous insulators on monolayer channels", "design": {"channel": "MoSe2", "host": "Hf", "guest": "Al", "share": 0.2, "nitrogen": 0}, "what": "one periodic stack of amorphous Hf₀.₈Al₀.₂O₁.₉ and monolayer MoSe₂, with two interfaces", "formula": "Al8Hf32Mo12H8O80Se24", "method": "A stack is periodic, with one perfect trigonal prismatic sheet of 12 formula units between the two faces of a film of the insulator. The film was melted and quenched alone by the learned potential PET-MAD, with every mass set to 25 u, and four hydrogens on each face, which extra anions balance (two H₂O in an oxide). Restraints kept it within 21 Å, the anions apart, and each hydrogen on an anion near its face. That potential, with D3's dispersion, laid the sheet on the film and set the stack's height. Then r²SCAN+rVV10 relaxed its atoms for up to about eight steps at Γ, and r²SCAN at one other k-point lined up the sheet and the film's middle by the potentials at their atoms. The insulator's edges are medians over 6 cells of the glass alone, which PET-MAD quenched and r²SCAN relaxed. They are from PBE0 with 1/ε∞ of exact exchange, in one snapshot of PET-MAD's zero-point and 300 K vibrations. The sheet is cut from the 2H crystal, as r²SCAN+rVV10 relaxes that. Its edges are the free sheet's in HSE06, each moved as spin–orbit coupling moves r²SCAN's. The code is our DFT code, but for the crystal, the spin–orbit shifts and the glass's ε∞, which are VASP's.", "check_against_measurements": {"summary": "This method failed its check, against 20 barriers for holes by photoemission on MoS₂ and WS₂ of one or more layers. A change of insulator was 1.31 eV off (root mean square), where 0.5 was allowed and predicting no change gives 1.28. The values were 1.0 eV off, and the worst, one each of TiO₂ and ZnO, 2.5 eV. Three changes of channel on silica were 0.95 eV off, against 0.57. Six conduction edges by internal photoemission were from 0.4 eV too low to 1.4 eV too high. These figures are from before hydrogen was tethered to the anions in the melt. The channel's gap, which the barrier for electrons subtracts, is unchecked, as are the density, the permittivity and the bonds.", "properties": {}}, "caveats": ["The barriers rest on the dipoles of the film's faces, which the potential and the assumed amount of hydrogen set, and the standard errors leave that out. The potential feels no long-range field, and nothing keeps a film unpolarised. So a stack's barriers are for the film's middle, between faces whose own can differ by 2 eV. An insulator that is grown on a sheet may meet it quite differently, and its screening of the sheet's gap isn't included.", "A stack has a gap if r²SCAN gives it over 0.3 eV at its one k-point. The others are averaged in, and the mean is unsound if they are the majority.", "By our own rule, a cell is partly crystallised if its cations' strongest Bragg peak is over half a perfect crystal's. Glassy ones have 0.15 to 0.4 of it, and some lie between.", "The hybrid's gaps of these glasses can miss those of real films by about 2 eV either way. Silica's is 9.9 eV against a measured 8.9 (Afanas'ev and Stesmans, 2000).", "The quick quench leaves defects in some films, such as molecules of water, or silicon with under four anions."], "this_stack": {"electron_barrier_ev": 1.564, "hole_barrier_ev": 3.027, "r2scan_gap_at_one_k_point_ev": 2.002}, "mean_of_all_stacks": {"electron_barrier_ev": 1.876, "hole_barrier_ev": 2.715, "percent_with_a_gap": 100.0}, "partly_crystallised": false, "strongest_bragg_peak_of_the_cations": 0.411, "closest_pair_across_without_hydrogen": {"atoms": "Se–O", "angstrom": 2.97}, "hydrogens_on_no_anion": 0, "oxygens_with_two_or_more_hydrogens": 0, "quench_ps": 13.8, "structure_from_learned_potential": {"lattice_angstrom": [[11.46, 0.0, 0.0], [-5.73, 9.924, 0.0], [0.0, 0.0, 24.731]], "sites_fractional": [["Mo", 0.1764, 0.6801, 0.0674], ["Se", 0.8428, 0.3449, 0.0008], ["Se", 0.8425, 0.347, 0.1348], ["Mo", 0.3424, 0.0129, 0.0684], ["Se", 0.0099, 0.6808, 0.0005], ["Se", 0.0077, 0.6791, 0.1334], ["Mo", 0.1761, 0.179, 0.0691], ["Se", 0.843, 0.847, 0.0007], ["Se", 0.8418, 0.8455, 0.135], ["Mo", 0.3421, 0.5128, 0.068], ["Se", 0.0091, 0.1791, 0.0024], ["Se", 0.008, 0.1793, 0.135], ["Mo", 0.5096, 0.8464, 0.0676], ["Se", 0.1755, 0.5124, 0.0008], ["Se", 0.176, 0.5141, 0.1345], ["Mo", 0.5094, 0.3461, 0.0684], ["Se", 0.1763, 0.0139, 0.0014], ["Se", 0.1751, 0.0114, 0.1359], ["Mo", 0.6762, 0.6801, 0.0673], ["Se", 0.3421, 0.3452, 0.0018], ["Se", 0.3433, 0.3474, 0.1355], ["Mo", 0.8418, 0.0119, 0.0683], ["Se", 0.5084, 0.6791, 0.0006], ["Se", 0.5094, 0.6796, 0.1346], ["Mo", 0.6761, 0.1795, 0.0683], ["Se", 0.343, 0.8473, 0.0009], ["Se", 0.3436, 0.8464, 0.1341], ["Mo", 0.8428, 0.5124, 0.0669], ["Se", 0.5092, 0.1794, 0.0015], ["Se", 0.5094, 0.1798, 0.1353], ["Mo", 0.0094, 0.8472, 0.0679], ["Se", 0.6751, 0.5121, 0.0005], ["Se", 0.6778, 0.5144, 0.1333], ["Mo", 0.0093, 0.3468, 0.0683], ["Se", 0.6764, 0.0133, 0.0012], ["Se", 0.6752, 0.0125, 0.135], ["O", 0.9897, 0.0102, 0.436], ["O", 0.8077, 0.3459, 0.6354], ["O", 0.1889, 0.6001, 0.5838], ["Hf", 0.4382, 0.0281, 0.6549], ["Hf", 0.0913, 0.1412, 0.8151], ["Hf", 0.2008, 0.0662, 0.4568], ["Hf", 0.1979, 0.5573, 0.4967], ["O", 0.8428, 0.5932, 0.4444], ["O", 0.1697, 0.3768, 0.3646], ["Hf", 0.0151, 0.4635, 0.6301], ["O", 0.4865, 0.7269, 0.418], ["O", 0.5901, 0.0132, 0.4771], ["O", 0.3187, 0.1067, 0.6303], ["Hf", 0.1794, 0.6869, 0.3138], ["O", 0.9742, 0.6227, 0.642], ["Hf", 0.1491, 0.9984, 0.5827], ["O", 0.8823, 0.1829, 0.4708], ["O", 0.1011, 0.3545, 0.6482], ["O", 0.0515, 0.7019, 0.3737], ["O", 0.5873, 0.2139, 0.428], ["Al", 0.9078, 0.2085, 0.745], ["O", 0.5296, 0.0607, 0.5809], ["Hf", 0.7197, 0.406, 0.5683], ["Hf", 0.1676, 0.7585, 0.6806], ["O", 0.2957, 0.0644, 0.5287], ["O", 0.116, 0.3486, 0.2455], ["O", 0.2308, 0.069, 0.3731], ["Hf", 0.7288, 0.1471, 0.4157], ["O", 0.4827, 0.1886, 0.7148], ["O", 0.3297, 0.3582, 0.5724], ["Hf", 0.5836, 0.8337, 0.4839], ["O", 0.3446, 0.6807, 0.336], ["O", 0.2726, 0.9459, 0.7096], ["Hf", 0.1726, 0.9888, 0.2994], ["O", 0.7251, 0.2612, 0.522], ["O", 0.8679, 0.1134, 0.6851], ["Hf", 0.3802, 0.5313, 0.3779], ["O", 0.1015, 0.1118, 0.6348], ["O", 0.8544, 0.8219, 0.7317], ["Hf", 0.2896, 0.1513, 0.7076], ["Al", 0.0017, 0.6013, 0.4318], ["Hf", 0.1772, 0.2744, 0.3008], ["O", 0.899, 0.1871, 0.3633], ["O", 0.821, 0.2933, 0.7489], ["Al", 0.8947, 0.2922, 0.5253], ["Hf", 0.6784, 0.4186, 0.3914], ["Hf", 0.928, 0.9784, 0.6754], ["O", 0.6712, 0.6338, 0.6493], ["O", 0.3843, 0.5752, 0.658], ["O", 0.9331, 0.4718, 0.5519], ["O", 0.57, 0.4093, 0.2379], ["O", 0.0669, 0.4888, 0.4303], ["Al", 0.913, 0.7037, 0.338], ["O", 0.5939, 0.3725, 0.6308], ["Hf", 0.4286, 0.0784, 0.3716], ["Hf", 0.7196, 0.7511, 0.5786], ["O", 0.0201, 0.8475, 0.51], ["Hf", 0.4788, 0.4644, 0.6328], ["O", 0.8098, 0.9138, 0.5173], ["O", 0.32, 0.4953, 0.4597], ["O", 0.7181, 0.9402, 0.4124], ["O", 0.044, 0.0717, 0.3078], ["O", 0.7303, 0.9165, 0.3065], ["Hf", 0.8509, 0.7812, 0.4586], ["Hf", 0.5634, 0.8382, 0.3499], ["O", 0.2906, 0.1791, 0.2664], ["O", 0.5509, 0.3375, 0.5205], ["O", 0.0896, 0.0357, 0.7342], ["O", 0.083, 0.3697, 0.5301], ["Hf", 0.8806, 0.9983, 0.3567], ["O", 0.6289, 0.0934, 0.6773], ["O", 0.3529, 0.0119, 0.4443], ["O", 0.9365, 0.8435, 0.6192], ["Al", 0.0006, 0.3763, 0.3709], ["O", 0.5177, 0.5944, 0.5685], ["O", 0.3308, 0.5428, 0.7813], ["Hf", 0.2362, 0.4546, 0.7159], ["Al", 0.4523, 0.3181, 0.2861], ["O", 0.7697, 0.5441, 0.3324], ["O", 0.8858, 0.1748, 0.5767], ["O", 0.3724, 0.824, 0.6515], ["O", 0.1644, 0.8342, 0.6025], ["Al", 0.9354, 0.0698, 0.4926], ["Hf", 0.1342, 0.2686, 0.5837], ["O", 0.534, 0.47, 0.4174], ["O", 0.589, 0.8546, 0.571], ["O", 0.3103, 0.2562, 0.4601], ["O", 0.8863, 0.0908, 0.7985], ["O", 0.8256, 0.3539, 0.3936], ["O", 0.086, 0.2872, 0.7578], ["O", 0.29, 0.2036, 0.7915], ["O", 0.5695, 0.0217, 0.3601], ["Hf", 0.5023, 0.1241, 0.5056], ["Hf", 0.6889, 0.3059, 0.7031], ["Hf", 0.7151, 0.0488, 0.6161], ["O", 0.662, 0.6929, 0.4882], ["Al", 0.0089, 0.8745, 0.7693], ["Hf", 0.4469, 0.4301, 0.4916], ["O", 0.1959, 0.7033, 0.2357], ["O", 0.1408, 0.2418, 0.8812], ["O", 0.0482, 0.4941, 0.3169], ["Hf", 0.0094, 0.6901, 0.5558], ["O", 0.3059, 0.9267, 0.317], ["O", 0.0266, 0.9493, 0.8314], ["O", 0.1424, 0.5702, 0.6963], ["O", 0.3767, 0.4047, 0.3162], ["O", 0.8653, 0.8049, 0.3768], ["O", 0.5245, 0.2708, 0.3385], ["O", 0.0861, 0.111, 0.5295], ["O", 0.7498, 0.898, 0.6363], ["O", 0.3351, 0.3437, 0.6908], ["O", 0.1081, 0.6783, 0.4897], ["O", 0.7429, 0.4923, 0.7269], ["O", 0.3827, 0.718, 0.5153], ["Hf", 0.8382, 0.659, 0.6888], ["O", 0.0209, 0.8041, 0.2856], ["O", 0.5607, 0.657, 0.3344], ["Hf", 0.3988, 0.7041, 0.5986], ["O", 0.0279, 0.7486, 0.7359], ["O", 0.8013, 0.6138, 0.5579], ["H", 0.6609, 0.4546, 0.2515], ["H", 0.5943, 0.6282, 0.3048], ["H", 0.0878, 0.4113, 0.2589], ["H", 0.1292, 0.7048, 0.2126], ["H", 0.8078, 0.006, 0.8065], ["H", 0.3202, 0.5417, 0.8197], ["H", 0.3666, 0.2736, 0.81], ["H", 0.1325, 0.2379, 0.9199]]}, "structure_after_r2scan": {"lattice_angstrom": [[11.46, 0.0, 0.0], [-5.73, 9.924, 0.0], [0.0, 0.0, 24.731]], "sites_fractional": [["Mo", 0.1826, 0.6969, 0.067], ["Se", 0.8483, 0.362, 0.0001], ["Se", 0.8483, 0.3641, 0.1349], ["Mo", 0.3485, 0.0301, 0.0676], ["Se", 0.0154, 0.6972, 0.9998], ["Se", 0.0134, 0.696, 0.133], ["Mo", 0.1821, 0.1964, 0.0686], ["Se", 0.8483, 0.8636, 0.9997], ["Se", 0.8477, 0.8624, 0.1348], ["Mo", 0.348, 0.5293, 0.0677], ["Se", 0.0147, 0.1962, 0.002], ["Se", 0.0133, 0.1952, 0.135], ["Mo", 0.515, 0.8635, 0.0673], ["Se", 0.1817, 0.5291, 0.0002], ["Se", 0.1819, 0.5302, 0.1345], ["Mo", 0.5154, 0.3638, 0.0679], ["Se", 0.1821, 0.031, 0.0005], ["Se", 0.181, 0.0281, 0.1354], ["Mo", 0.6823, 0.6968, 0.0669], ["Se", 0.3482, 0.3627, 0.001], ["Se", 0.3492, 0.3639, 0.1356], ["Mo", 0.847, 0.0284, 0.0676], ["Se", 0.5142, 0.696, 0.0003], ["Se", 0.5156, 0.6967, 0.1346], ["Mo", 0.6818, 0.1965, 0.0678], ["Se", 0.3488, 0.8641, 1.0], ["Se", 0.3492, 0.8637, 0.1343], ["Mo", 0.8478, 0.5291, 0.0664], ["Se", 0.5153, 0.197, 0.0007], ["Se", 0.5152, 0.1969, 0.1351], ["Mo", 0.0146, 0.864, 0.0671], ["Se", 0.6808, 0.5292, 0.9997], ["Se", 0.6837, 0.5314, 0.1338], ["Mo", 0.015, 0.3636, 0.0679], ["Se", 0.6814, 0.03, 0.0003], ["Se", 0.6811, 0.0293, 0.135], ["O", 0.9886, 0.004, 0.4352], ["O", 0.806, 0.3386, 0.6348], ["O", 0.1877, 0.5921, 0.5842], ["Hf", 0.437, 0.0223, 0.6545], ["Hf", 0.0884, 0.1349, 0.815], ["Hf", 0.2015, 0.0651, 0.456], ["Hf", 0.1962, 0.5512, 0.4971], ["O", 0.8465, 0.5909, 0.4464], ["O", 0.1609, 0.3735, 0.3637], ["Hf", 0.0141, 0.4569, 0.6306], ["O", 0.482, 0.7234, 0.418], ["O", 0.5875, 0.0075, 0.4775], ["O", 0.3142, 0.0998, 0.6317], ["Hf", 0.1732, 0.6884, 0.3128], ["O", 0.9739, 0.6157, 0.6424], ["Hf", 0.1489, 0.9928, 0.5822], ["O", 0.8813, 0.175, 0.4712], ["O", 0.1003, 0.3479, 0.6483], ["O", 0.0537, 0.7047, 0.3762], ["O", 0.5858, 0.209, 0.4281], ["Al", 0.9068, 0.2022, 0.7448], ["O", 0.5291, 0.0576, 0.5807], ["Hf", 0.7181, 0.3982, 0.5686], ["Hf", 0.1664, 0.7524, 0.6812], ["O", 0.2953, 0.0601, 0.5286], ["O", 0.1163, 0.3472, 0.2462], ["O", 0.2313, 0.0681, 0.3722], ["Hf", 0.7269, 0.1409, 0.4164], ["O", 0.4831, 0.1819, 0.7156], ["O", 0.3261, 0.3506, 0.5731], ["Hf", 0.5802, 0.828, 0.4839], ["O", 0.3368, 0.6785, 0.3369], ["O", 0.2736, 0.9399, 0.7101], ["Hf", 0.1745, 0.9887, 0.298], ["O", 0.7252, 0.2563, 0.5205], ["O", 0.865, 0.106, 0.6851], ["Hf", 0.3666, 0.5309, 0.3766], ["O", 0.0922, 0.1013, 0.6323], ["O", 0.851, 0.8148, 0.732], ["Hf", 0.2915, 0.1438, 0.7101], ["Al", 0.0055, 0.6022, 0.4333], ["Hf", 0.1723, 0.269, 0.3016], ["O", 0.8959, 0.1807, 0.3632], ["O", 0.8231, 0.29, 0.7474], ["Al", 0.8935, 0.2858, 0.525], ["Hf", 0.6802, 0.4129, 0.3905], ["Hf", 0.9255, 0.9712, 0.6757], ["O", 0.6669, 0.6263, 0.6495], ["O", 0.3833, 0.5679, 0.6577], ["O", 0.9324, 0.4659, 0.5522], ["O", 0.5676, 0.4321, 0.243], ["O", 0.0658, 0.486, 0.4307], ["Al", 0.9143, 0.7011, 0.3387], ["O", 0.592, 0.3642, 0.6314], ["Hf", 0.4287, 0.0771, 0.3711], ["Hf", 0.7171, 0.743, 0.5789], ["O", 0.0168, 0.8409, 0.5116], ["Hf", 0.4753, 0.4551, 0.6328], ["O", 0.8111, 0.9071, 0.5177], ["O", 0.319, 0.4898, 0.459], ["O", 0.7154, 0.9336, 0.4125], ["O", 0.0414, 0.0651, 0.3078], ["O", 0.7272, 0.9106, 0.3068], ["Hf", 0.849, 0.775, 0.4584], ["Hf", 0.5607, 0.8349, 0.3498], ["O", 0.2913, 0.1809, 0.2665], ["O", 0.5485, 0.331, 0.522], ["O", 0.0886, 0.028, 0.7335], ["O", 0.0811, 0.3638, 0.5299], ["Hf", 0.8778, 0.9926, 0.3566], ["O", 0.6268, 0.0865, 0.677], ["O", 0.3518, 0.0088, 0.4437], ["O", 0.9307, 0.8299, 0.6217], ["Al", 0.9953, 0.3733, 0.3702], ["O", 0.5159, 0.5857, 0.5682], ["O", 0.3307, 0.5357, 0.7805], ["Hf", 0.2356, 0.447, 0.7155], ["Al", 0.4509, 0.3208, 0.2875], ["O", 0.7748, 0.5407, 0.3328], ["O", 0.8847, 0.1688, 0.5767], ["O", 0.3709, 0.8182, 0.6506], ["O", 0.162, 0.8283, 0.6034], ["Al", 0.935, 0.0624, 0.4922], ["Hf", 0.1313, 0.2615, 0.5831], ["O", 0.5464, 0.465, 0.4205], ["O", 0.5868, 0.8482, 0.571], ["O", 0.3142, 0.2538, 0.4594], ["O", 0.8835, 0.0853, 0.7985], ["O", 0.8244, 0.3461, 0.3939], ["O", 0.0848, 0.2783, 0.7565], ["O", 0.2887, 0.1964, 0.7931], ["O", 0.5684, 0.0182, 0.3605], ["Hf", 0.5001, 0.12, 0.5052], ["Hf", 0.6885, 0.3009, 0.7027], ["Hf", 0.7144, 0.0431, 0.6162], ["O", 0.659, 0.6876, 0.488], ["Al", 0.0048, 0.8673, 0.7694], ["Hf", 0.4521, 0.4303, 0.4908], ["O", 0.1929, 0.6999, 0.235], ["O", 0.1355, 0.2373, 0.88], ["O", 0.0433, 0.4959, 0.3177], ["Hf", 0.007, 0.6839, 0.5564], ["O", 0.3072, 0.927, 0.3163], ["O", 0.0239, 0.9438, 0.831], ["O", 0.1425, 0.5639, 0.6966], ["O", 0.3691, 0.3974, 0.3208], ["O", 0.8618, 0.7986, 0.3768], ["O", 0.5257, 0.2687, 0.3374], ["O", 0.0881, 0.1071, 0.5276], ["O", 0.7496, 0.8923, 0.6354], ["O", 0.334, 0.3354, 0.6915], ["O", 0.1103, 0.6755, 0.4914], ["O", 0.7439, 0.4873, 0.7256], ["O", 0.3813, 0.7109, 0.5158], ["Hf", 0.8373, 0.6551, 0.6878], ["O", 0.0279, 0.7987, 0.2871], ["O", 0.5505, 0.649, 0.3344], ["Hf", 0.3971, 0.6976, 0.5988], ["O", 0.0267, 0.7442, 0.7354], ["O", 0.7979, 0.6051, 0.5592], ["H", 0.6598, 0.4694, 0.2546], ["H", 0.5725, 0.6166, 0.3021], ["H", 0.0895, 0.4127, 0.257], ["H", 0.1238, 0.6943, 0.211], ["H", 0.8038, 0.0038, 0.809], ["H", 0.3325, 0.548, 0.8187], ["H", 0.364, 0.2641, 0.8131], ["H", 0.1242, 0.2409, 0.9183]]}, "definitions": "The barrier for holes is the channel's valence edge less the insulator's, and that for electrons is the insulator's conduction edge less the channel's. By our own rule, the glass's valence edge passes over one filled level for every 20 anions, which in oxides usually puts it 0.2 to 0.7 eV under the highest, and with nitrogen can put it further. Its conduction edge passes over up to as many empty levels that are spread over fewer than ten atoms.", "run_times": ["r²SCAN and HSE06 on the channel in our DFT code, 2 runs (3 to 12 atoms): 10 to 58 s each on 16 vCPUs (AMD EPYC).", "melt, quench and vibrations of the glass with PET-MAD, 6 runs (116 atoms): 1,861 to 2,797 s each on 4 vCPUs (AMD EPYC).", "r²SCAN relaxation of the glass in our DFT code, 6 runs (116 atoms): 190 to 754 s each on 16 vCPUs (AMD EPYC, Intel Xeon).", "levels of the glass in our DFT code, once with HSE06 and twice with dielectric-dependent PBE0, 6 runs (116 atoms): 586 to 992 s each on 16 vCPUs (AMD EPYC, Intel Xeon).", "melt and quench of the film with PET-MAD, 16 runs (128 atoms): 2,129 to 2,770 s each on 4 vCPUs (AMD EPYC).", "relaxation of the sheet on the film with PET-MAD and D3, 16 runs (164 atoms): 419 to 1,686 s each on 4 vCPUs (AMD EPYC).", "r²SCAN+rVV10 relaxation of the stack in our DFT code, 16 runs (164 atoms): 115 to 272 s each on 16 vCPUs (AMD EPYC)."]}